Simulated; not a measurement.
{"film": "amorphous In–Hf oxide (In:Hf = 5:1)", "defect": "one added H", "series": "Added H atoms in amorphous In–Hf oxide (In:Hf = 5:1), from site to site", "method": "Plane-wave PAW DFT in our DFT code, at the one k-point (¼, ¼, ¼) and at the film's own fixed lattice. r²SCAN found the structures, with the middle of a smooth cutoff at 330 eV in the searches and then at 540 eV. HSE06, DD-PBE0 and HISS are single points at those structures, at 510 eV. DD-PBE0 has 1/ε∞ = 0.243 of exact exchange, by the film's calculated ε∞, and HISS is a double range-separated hybrid. An even number of electrons was relaxed without spin, and then tested for a lower magnetic state in r²SCAN, but in the hybrids only at saddles with a narrow gap. \"HSE06, relaxed\" is no single point, but has each structure converged again in HSE06. At each charge DFT relaxed starting structures about the site, and for a full shell that stayed there a learned potential proposed more. The lowest form at the site was taken, which needn't be the lowest in the cell. Where hops were searched, it then settled, step by step, into any lower minimum that it reaches with its electrons kept, either over less than 0.2 eV or, if that minimum is no hop away, by a way no higher than its lowest hop. Values are for the settled form unless they say otherwise. H was searched throughout one sphere, of radius 3.5 Å about an O, so its forms lie at different places. At +1 it's a hydroxyl. At −1 it was searched as H⁻ on metal, and separately as a hydroxyl beside two electrons that metals trap within 4.2 Å of the H, and a level takes the lower of those in each method unless it says otherwise. That second search mostly began by drawing two metals together as the O between them made way, or by making room for a lone pair on any Sn, Sb or Ge. It had no learned potential, hops or settling, so how fast its form arises is unknown, and charge 0 wasn't started from it. A hop moves an O or H by over 1.5 Å to another site, or changes what an H is bonded to. It keeps any trapped electrons at every minimum and saddle on its way, and in r²SCAN has a barrier back of at least 0.15 eV. Its barrier is r²SCAN's highest saddle over the start, with no zero-point energy or correction for images. Where it has several, those within 0.1 eV of that one were tested too, and some lower ones, as where its prefactor is large. Its rate adds the waiting time over any of them that lengthens the wait by a quarter or more in some method. An untested one may still be the slowest. A rate is along that one way, and counts no time in any minimum but the start. A hop's end may fall further. A single hop may be undone, so these aren't the activation energies of diffusion. Climbing-image nudged elastic bands (NEBs) ran towards the likeliest neighbouring minima. A saddle was sought at each hump, and any that converged was relaxed down both sides, until saddles, or NEBs with no hump, joined the two ends, or a few rounds had run. The lowest hops found are given, with each sort of end in turn. Rates are from harmonic transition-state theory with quantum modes and no thermal expansion, times Skodje and Truhlar's tunnelling factor for a parabolic barrier. A prefactor is one saddle's rate divided by exp(−barrier/kT), so it includes the zero-point energy, which the barrier leaves out. Every method's rate has r²SCAN's prefactor, in which any other mode within 15 cm⁻¹ of zero counts as 15. The modes are the whole cell's, at the lower cutoff. Structures and charges are r²SCAN's. A metal counts as bonded to O and to H within 2.65 and 2.45 Å for In and 2.75 and 2.45 Å for Hf. A bond to O is broken or made if it passes that by 0.15 Å on both sides. Coordinates are in Å from the O, the vacant site, the H or the middle of two H.", "film's_making": "The film is modelled by 6 cubic and periodic cells of 155 atoms, with no surface and no hydrogen of their own. They're fully oxidised (In at +3, Hf at +4), so no cation dopes them, and they have no carriers. A learned potential cooled each from a melt, at 30 K/ps from 1,900 to 700 K, at no pressure. Its cations began mixed at random, and cells so small can't show whether they would separate. 5 more of this film's cells were dropped for beginning to crystallise. r²SCAN relaxed the cells to zero pressure, though a cube keeps a shear stress, mostly of 1 to 2 GPa, and aged them: it put a vacancy (neutral, and +2) or a proton at each O, or a hydride beside each metal atom, relaxed, undid that and relaxed again, and kept forms that were over 0.04 eV lower with no O–O or metal–metal bond. A wider search can still find lower ones. A sputtered or ALD film isn't made so, and its structure may differ.", "known_errors": "A random sample of defects was repeated, across some tens of amorphous oxides of In or Sn with various other cations. At the same structures, 55 r²SCAN barriers differed in VASP by 0.04 eV (root mean square; 5% of their mean). Against the RPA at the same structures, 227 barriers differed by 14% of their mean in r²SCAN, 8% in HSE06, 7% in DD-PBE0 and 18% in HISS (root mean squares). On average r²SCAN's were 7% lower, and HISS's 7% higher. The following tests are of the same methods in amorphous In–Ga–Zn oxides, and not in this film. At 34 sites r²SCAN's search was repeated with twice the effort and another seed. Of their 50 lowest barriers, 37 stayed within 0.05 eV. The rest moved by a median of 24%, and three several-fold, mostly as the defect began in another form. At the full cutoff and with opposite finite differences, 12 hops' r²SCAN prefactors moved by 0.08 of a decade (root mean square; 20%), but the harmonic approximation itself wasn't tested. Converged again in cells eight times as large, in r²SCAN at the lower cutoff, 61 barriers moved by 0.10 eV (root mean square; 12% of their mean), and most where the defect rearranges the film widely. Nine more had saddles whose filled level lay over r²SCAN's conduction edge or within 0.3 eV of it, and at least four of those ionised. Even with their electrons kept at the defect, the nine fell by 25% on average (17% in HSE06 at those structures), and two by over 75%. ", "lab_check": "Nothing that this method gives for defects in this film has been checked against measurements. Against six measured amorphous oxides with Sn or Mg, HSE06's gaps were on average 31% too narrow, and HISS's and DD-PBE0's 12 and 15% off (root mean squares). What follows is of the same method in oxides of In, Ga and Zn alone. We found no measurement of single hops in a film, or of H⁻'s, so only H⁺'s long-range diffusion was tested. For H⁺ in crystalline In₂O₃, HSE06's diffusivity at 450 °C was 6 times the measured one, within our bar of 30 times, but its activation energy was 44% (0.21 eV) too high, which misses our bar of 25%. In amorphous InGaZnO₄, HSE06's diffusivity (a geometric mean of eight cells) was off from four measured ones by a factor of 12 (from the logarithms' root mean square), within the bar of 30, being about 12 times too low at 100 °C and 19 times too high at 400. Its activation energy was 54% (0.44 eV) over the slope through those four, which misses the bar of 25%, and the other methods' were 46 to 68% over. The search was widened after the first comparison, in which HSE06 had a factor of 14 and 61%. The four are from one study, by way of a later paper's figure, of films rich in H whose ratio we took to be 1:1:1, and don't lie on one line: deuterium's slope up to 200 °C is 0.89 eV, and H's from 300 °C is 1.29. In crystalline ZnO, where we set no bar as measured slopes disagree, HSE06's diffusivity at 300 °C was about 85 times two measured ones, which traps may lower. Models of films' anneals and transistors' drift that were built on like calculations have missed their tests against measurements.", "cell": {"atoms": "In50 Hf10 O95", "side_Å": 12.53, "film's_density_g/cm³": 7.47}, "site": "cell 6, site 75, an O that was chosen at random, apart from its cell's others", "charges": [{"charge": "+1", "start": {"hydrogen_is": "a hydroxyl", "hydrogen": [{"nearest_O_Å": 0.981, "next_O_Å": 1.89, "between_those_O_Å": 2.84, "nearest_O's_metals": "In at 2.19 Å (5 O), Hf at 2.23 Å (6 O), In at 2.28 Å (6 O)", "Bader_charge_e": 0.61}]}, "search": "14 relaxations at neighbouring places, 26 NEBs and 35 saddles", "hops": [{"hop": "the proton moves to another O", "saddles_on_the_way": 1, "H_moves_Å": [3.16], "film's_change": {"furthest_move": "O by 0.53 Å", "move_over_0.5_Å": "1 O", "bonds_made": "1 In–O"}, "saddle": {"its_unstable_mode_moves_most": "H", "hydrogen": [{"nearest_O_Å": 0.973, "next_O_Å": 1.86, "between_those_O_Å": 2.63, "nearest_O's_metals": "In at 2.13 Å (5 O), Hf at 2.17 Å (6 O), In at 2.58 Å (6 O)", "Bader_charge_e": 0.59}], "atoms_within_3.5_Å_of_the_moving_H_xyz": "H 0.00 0.00 0.00; O -0.01 0.82 -0.52; O -0.60 -0.46 1.70; In -2.14 -0.43 0.25; In 1.93 1.32 0.20; O -0.30 -1.97 -1.40; O 2.56 -0.15 -1.12; Hf -1.04 2.71 -0.78; O -2.57 1.36 -0.97; In 1.83 -2.26 -1.15; O 1.74 1.21 2.32; O 2.45 -1.93 0.90; O 0.70 3.24 0.03; In -0.34 1.07 3.12; O -2.01 -2.60 0.98", "imaginary_wavenumber_cm⁻¹": 557}, "end": {"hydrogen_is": "a hydroxyl", "hydrogen": [{"nearest_O_Å": 0.965, "next_O_Å": 2.16, "between_those_O_Å": 2.63, "nearest_O's_metals": "In at 2.19 Å (6 O), In at 2.22 Å (6 O), In at 2.31 Å (6 O)", "Bader_charge_e": 0.56}]}, "end_over_the_start_eV": {"r²SCAN": 0.24, "HSE06": 0.26, "DD-PBE0": 0.26, "HISS": 0.28, "HSE06, relaxed": 0.27}, "barrier_eV": {"r²SCAN": 0.82, "HSE06": 0.83, "DD-PBE0": 0.83, "HISS": 0.86, "HSE06, relaxed": 0.83}, "barrier's_range_across_methods": {"eV": 0.04, "percent_of_their_mean": 4}, "repeats": [{"method": "r²SCAN in VASP 6.6.1, with its usual PAW potentials (In_d, Hf_pv, O and H), at 600 eV and at the same k-point and structures. Where a filled level lies within 0.5 eV of the conduction edge, the lower of a singlet and a triplet is taken. A charged cell's PBEsol start warns of BRMIX, as it begins from neutral atoms.", "barrier_eV": 0.84}], "zero-point_change_eV": -0.03, "rates": {"100 °C": {"prefactor_THz": 22.0, "log10_of_the_rate_per_second": {"r²SCAN": 2.2, "HSE06": 2.1, "DD-PBE0": 2.1, "HISS": 1.7, "HSE06, relaxed": 2.1}, "range_in_decades": 0.5, "H's_rate_over_D's": 1.5}, "250 °C": {"prefactor_THz": 19.0, "log10_of_the_rate_per_second": {"r²SCAN": 5.3, "HSE06": 5.3, "DD-PBE0": 5.3, "HISS": 5.0, "HSE06, relaxed": 5.2}, "range_in_decades": 0.4, "H's_rate_over_D's": 1.4}, "400 °C": {"prefactor_THz": 18.0, "log10_of_the_rate_per_second": {"r²SCAN": 7.1, "HSE06": 7.1, "DD-PBE0": 7.1, "HISS": 6.8, "HSE06, relaxed": 7.0}, "range_in_decades": 0.3, "H's_rate_over_D's": 1.4}}}, {"hop": "the proton moves to another O", "saddles_on_the_way": 3, "at_the_highest": "H turns on its O", "H_moves_Å": [3.21], "film's_change": {"furthest_move": "O by 1.05 Å", "move_over_0.5_Å": "3 O", "bonds_broken": "1 In–O", "bonds_made": "1 Hf–O"}, "saddle": {"its_unstable_mode_moves_most": "H", "hydrogen": [{"nearest_O_Å": 0.967, "next_O_Å": 1.91, "between_those_O_Å": 2.52, "nearest_O's_metals": "Hf at 2.14 Å (7 O), In at 2.16 Å (6 O), In at 2.40 Å (6 O)", "Bader_charge_e": 0.61}], "atoms_within_3.5_Å_of_the_moving_H_xyz": "H 0.00 0.00 0.00; O 0.22 -0.47 -0.81; O -1.07 -0.89 1.31; O -0.09 2.23 0.61; In -1.82 1.15 1.07; In -1.69 -1.84 -0.35; In 2.33 -0.85 -0.52; Hf -0.02 -0.43 -2.94; O 2.73 1.31 -0.44; O 2.77 -0.49 1.59; O -3.23 0.05 -0.10; In -0.21 -1.09 3.14; O -2.02 -1.30 -2.31; In 1.93 2.62 0.98; O 1.99 -0.88 -2.64; O -1.12 0.84 3.13", "imaginary_wavenumber_cm⁻¹": 460}, "end": {"hydrogen_is": "a hydroxyl", "hydrogen": [{"nearest_O_Å": 0.979, "next_O_Å": 1.7, "between_those_O_Å": 2.46, "nearest_O's_metals": "In at 2.09 Å (6 O), In at 2.12 Å (6 O), In at 2.50 Å (6 O)", "Bader_charge_e": 0.6}]}, "end_over_the_start_eV": {"r²SCAN": 0.7, "HSE06": 0.56, "DD-PBE0": 0.57, "HISS": 0.46, "HSE06, relaxed": 0.58}, "barrier_eV": {"r²SCAN": 0.95, "HSE06": 0.79, "DD-PBE0": 0.8, "HISS": 0.66, "HSE06, relaxed": 0.82}, "barrier's_range_across_methods": {"eV": 0.29, "percent_of_their_mean": 36}, "zero-point_change_eV": 0.01, "rates": {"100 °C": {"prefactor_THz": 9.3, "log10_of_the_rate_per_second": {"r²SCAN": 0.2, "HSE06": 2.3, "DD-PBE0": 2.1, "HISS": 4.1, "HSE06, relaxed": 1.9}, "range_in_decades": 3.9, "H's_rate_over_D's": 1.5}, "250 °C": {"prefactor_THz": 11.0, "log10_of_the_rate_per_second": {"r²SCAN": 3.9, "HSE06": 5.4, "DD-PBE0": 5.3, "HISS": 6.7, "HSE06, relaxed": 5.1}, "range_in_decades": 2.8, "H's_rate_over_D's": 1.4}, "400 °C": {"prefactor_THz": 11.0, "log10_of_the_rate_per_second": {"r²SCAN": 6.0, "HSE06": 7.1, "DD-PBE0": 7.0, "HISS": 8.1, "HSE06, relaxed": 6.9}, "range_in_decades": 2.2, "H's_rate_over_D's": 1.3}}}, {"hop": "the proton moves to another O", "saddles_on_the_way": 1, "H_moves_Å": [2.44], "film's_change": {"furthest_move": "O by 0.93 Å", "move_over_0.5_Å": "3 O", "bonds_broken": "1 In–O", "bonds_made": "2 In–O"}, "saddle": {"its_unstable_mode_moves_most": "H", "hydrogen": [{"nearest_O_Å": 1.165, "next_O_Å": 1.32, "between_those_O_Å": 2.48, "nearest_O's_metals": "Hf at 2.10 Å (6 O), Hf at 2.26 Å (7 O), In at 2.32 Å (6 O)", "Bader_charge_e": 0.61}], "atoms_within_3.5_Å_of_the_moving_H_xyz": "H 0.00 0.00 0.00; O -0.57 -0.36 -0.95; O 0.64 0.49 1.05; In -0.79 -0.57 2.25; O -1.76 1.30 1.14; Hf -0.18 1.38 -2.05; O 0.98 -2.34 0.53; O 1.68 0.03 -1.97; Hf 0.90 -1.97 -1.54; Hf -0.12 2.49 1.21; O 0.61 2.75 -0.68; O -2.29 -1.58 1.15; In -2.67 -1.35 -0.88; O -1.18 -2.83 -1.17", "imaginary_wavenumber_cm⁻¹": 821}, "end": {"hydrogen_is": "a hydroxyl", "hydrogen": [{"nearest_O_Å": 1.051, "next_O_Å": 1.51, "between_those_O_Å": 2.55, "nearest_O's_metals": "Hf at 2.10 Å (6 O), In at 2.24 Å (6 O), Hf at 2.53 Å (7 O)", "Bader_charge_e": 0.62}]}, "end_over_the_start_eV": {"r²SCAN": 0.42, "HSE06": 0.37, "DD-PBE0": 0.38, "HISS": 0.32, "HSE06, relaxed": 0.38}, "barrier_eV": {"r²SCAN": 0.99, "HSE06": 1.01, "DD-PBE0": 1.02, "HISS": 1.08, "HSE06, relaxed": 1.02}, "barrier's_range_across_methods": {"eV": 0.1, "percent_of_their_mean": 9}, "zero-point_change_eV": -0.11, "rates": {"100 °C": {"prefactor_THz": 290.0, "log10_of_the_rate_per_second": {"r²SCAN": 1.1, "HSE06": 0.9, "DD-PBE0": 0.7, "HISS": -0.2, "HSE06, relaxed": 0.6}, "range_in_decades": 1.3, "H's_rate_over_D's": 4.2}, "250 °C": {"prefactor_THz": 94.0, "log10_of_the_rate_per_second": {"r²SCAN": 4.5, "HSE06": 4.3, "DD-PBE0": 4.2, "HISS": 3.5, "HSE06, relaxed": 4.1}, "range_in_decades": 0.9, "H's_rate_over_D's": 2.8}, "400 °C": {"prefactor_THz": 53.0, "log10_of_the_rate_per_second": {"r²SCAN": 6.3, "HSE06": 6.2, "DD-PBE0": 6.1, "HISS": 5.6, "HSE06, relaxed": 6.1}, "range_in_decades": 0.7, "H's_rate_over_D's": 2.2}}}]}, {"charge": "−1", "start": {"hydrogen_is": "H on metal", "hydrogen": [{"nearest_O_Å": 2.473, "its_metals": "In at 1.85 Å (5 O), In at 1.90 Å (6 O)", "Bader_charge_e": -0.46}]}, "search": "22 relaxations at neighbouring places, 12 NEBs and 19 saddles", "ionising": "It can give electrons to the conduction band, as it becomes a hydroxyl. In r²SCAN the lowest such way found has its top 1.42 eV over the start. That is only an upper bound, and has no rate, since the band lies well over its true edge at this k-point.", "hops": [{"hop": "H moves among the metals", "saddles_on_the_way": 1, "H_moves_Å": [1.62], "film's_change": {"furthest_move": "O by 1.41 Å", "move_over_0.5_Å": "4 O", "bonds_broken": "3 In–O and 1 Hf–O", "bonds_made": "2 In–O and 1 Hf–O"}, "saddle": {"its_unstable_mode_moves_most": "O", "hydrogen": [{"nearest_O_Å": 2.354, "its_metals": "In at 1.88 Å (6 O), In at 2.03 Å (5 O)", "Bader_charge_e": -0.48}], "moving_O's_metals": "In at 2.12 Å (6 O), In at 2.19 Å (6 O), In at 2.28 Å (6 O), Hf at 2.53 Å (8 O), In at 2.62 Å (7 O)", "atoms_within_3.5_Å_of_the_moving_O_xyz": "O 0.00 0.00 0.00; In -0.97 -1.80 0.59; In 1.96 -0.15 0.97; In 0.37 -0.60 -2.17; O 1.38 1.91 0.77; Hf -0.84 1.45 1.89; In 0.53 2.26 -1.20; O 0.83 -1.90 1.72; O -1.00 1.19 -2.22; O -1.23 -1.79 -1.63; H 2.64 -0.30 -0.77; O -1.56 -0.51 2.28; O -1.20 2.58 0.11; O 0.65 0.49 3.06; O 1.88 0.80 -2.71", "imaginary_wavenumber_cm⁻¹": 88}, "end": {"hydrogen_is": "H on metal", "hydrogen": [{"nearest_O_Å": 2.318, "its_metals": "In at 1.87 Å (5 O), In at 1.89 Å (5 O)", "Bader_charge_e": -0.46}]}, "end_over_the_start_eV": {"r²SCAN": 0.38, "HSE06": 0.37, "DD-PBE0": 0.38, "HISS": 0.36, "HSE06, relaxed": 0.39}, "barrier_eV": {"r²SCAN": 0.56, "HSE06": 0.6, "DD-PBE0": 0.59, "HISS": 0.67, "HSE06, relaxed": 0.6}, "barrier's_range_across_methods": {"eV": 0.11, "percent_of_their_mean": 18}, "repeats": [{"method": "r²SCAN in VASP 6.6.1, with its usual PAW potentials (In_d, Hf_pv, O and H), at 600 eV and at the same k-point and structures. Where a filled level lies within 0.5 eV of the conduction edge, the lower of a singlet and a triplet is taken. A charged cell's PBEsol start warns of BRMIX, as it begins from neutral atoms.", "barrier_eV": 0.6}], "zero-point_change_eV": -0.05, "rates": {"100 °C": {"prefactor_THz": 28.0, "log10_of_the_rate_per_second": {"r²SCAN": 5.9, "HSE06": 5.4, "DD-PBE0": 5.4, "HISS": 4.4, "HSE06, relaxed": 5.3}, "range_in_decades": 1.5, "H's_rate_over_D's": 1.1}, "250 °C": {"prefactor_THz": 22.0, "log10_of_the_rate_per_second": {"r²SCAN": 8.0, "HSE06": 7.6, "DD-PBE0": 7.6, "HISS": 6.9, "HSE06, relaxed": 7.6}, "range_in_decades": 1.0, "H's_rate_over_D's": 1.1}, "400 °C": {"prefactor_THz": 20.0, "log10_of_the_rate_per_second": {"r²SCAN": 9.1, "HSE06": 8.8, "DD-PBE0": 8.9, "HISS": 8.3, "HSE06, relaxed": 8.8}, "range_in_decades": 0.8, "H's_rate_over_D's": 1.0}}}, {"hop": "from H on metal to a hydroxyl", "saddles_on_the_way": 1, "H_moves_Å": [2.94], "film's_change": {"furthest_move": "O by 0.75 Å", "move_over_0.5_Å": "3 O and 1 In", "bonds_broken": "2 In–O", "bonds_made": "1 Hf–O"}, "saddle": {"its_unstable_mode_moves_most": "H", "hydrogen": [{"nearest_O_Å": 1.422, "next_O_Å": 2.45, "between_those_O_Å": 2.9, "nearest_O's_metals": "Hf at 2.01 Å (7 O), In at 2.07 Å (5 O)", "its_metals": "In at 1.97 Å (5 O), In at 2.03 Å (5 O)", "Bader_charge_e": -0.13}], "atoms_within_3.5_Å_of_the_moving_H_xyz": "H 0.00 0.00 0.00; O -1.14 0.20 0.82; In 0.31 -0.58 -1.85; In 1.56 -0.04 1.31; O 1.16 1.97 0.87; In -1.36 -1.85 0.94; O -1.43 -1.69 -1.28; O -1.26 1.25 -1.90; In 0.17 2.44 -0.95; O 0.41 -1.75 2.02; Hf -1.35 1.56 2.29; O -1.55 2.74 0.40; O 1.92 0.70 -2.45; O 0.29 0.62 3.33; O 2.85 -1.84 0.78", "imaginary_wavenumber_cm⁻¹": 1307}, "end": {"hydrogen_is": "a hydroxyl", "hydrogen": [{"nearest_O_Å": 0.98, "next_O_Å": 1.74, "between_those_O_Å": 2.72, "nearest_O's_metals": "Hf at 2.10 Å (8 O), In at 2.11 Å (5 O)", "Bader_charge_e": 0.61}], "trapped_electrons": {"of_the_highest_filled_level": "In with 4 O has 20% (and gains 0.58 e), In with 5 O has 17% (and gains 0.52 e)", "closest_of_those_metals": "In–In at 2.96 Å, against 3.86 in the perfect film"}}, "end_over_the_start_eV": {"r²SCAN": -0.46, "HSE06": -0.48, "DD-PBE0": -0.49, "HISS": -0.26, "HSE06, relaxed": -0.5}, "barrier_eV": {"r²SCAN": 1.08, "HSE06": 1.13, "DD-PBE0": 1.13, "HISS": 1.37, "HSE06, relaxed": 1.13}, "barrier's_range_across_methods": {"eV": 0.28, "percent_of_their_mean": 24}, "zero-point_change_eV": -0.08, "rates": {"100 °C": {"prefactor_THz": 1000.0, "log10_of_the_rate_per_second": {"r²SCAN": 0.4, "HSE06": -0.2, "DD-PBE0": -0.3, "HISS": -3.4, "HSE06, relaxed": -0.3}, "range_in_decades": 3.8, "H's_rate_over_D's": 3.9}, "250 °C": {"prefactor_THz": 320.0, "log10_of_the_rate_per_second": {"r²SCAN": 4.1, "HSE06": 3.6, "DD-PBE0": 3.6, "HISS": 1.3, "HSE06, relaxed": 3.6}, "range_in_decades": 2.7, "H's_rate_over_D's": 2.1}, "400 °C": {"prefactor_THz": 210.0, "log10_of_the_rate_per_second": {"r²SCAN": 6.2, "HSE06": 5.9, "DD-PBE0": 5.8, "HISS": 4.1, "HSE06, relaxed": 5.8}, "range_in_decades": 2.1, "H's_rate_over_D's": 1.8}}}]}], "note_on_the_runs": "A run of rough relaxations has up to four, with the time of all and the steps of the longest.", "run_times": ["rough r²SCAN relaxations of a search, in our DFT code, 10 runs (156 atoms): 235 to 1,177 s each on 4 vCPUs (AMD EPYC, Intel Xeon).", "rough r²SCAN bands, with their saddles and descents, in our DFT code, 38 runs (156 atoms): 660 to 6,607 s each on 4 vCPUs (AMD EPYC, Intel Xeon).", "r²SCAN saddle search and single point, in our DFT code, 6 runs (156 atoms): 268 to 1,461 s each on 8 vCPUs (AMD EPYC, Intel Xeon).", "single points in HSE06, DD-PBE0, HISS, with the search for lower states, in our DFT code, 10 runs (156 atoms): 46 to 124 s each on one H100.", "HSE06 saddle search and single point, in our DFT code, 5 runs (156 atoms): 29 to 37 s each on one H100.", "r²SCAN relaxation and single point, in our DFT code, 5 runs (156 atoms): 253 to 698 s each on 8 vCPUs (AMD EPYC, Intel Xeon).", "HSE06 relaxation and single point, in our DFT code, 5 runs (156 atoms): 24 to 31 s each on one H100.", "the whole cell's rough r²SCAN force constants, by finite differences, in our DFT code, 8 runs (156 atoms): 174 to 247 s each on one H100.", "single points in r²SCAN, HSE06, DD-PBE0, HISS, with the search for lower states, in our DFT code, 2 runs (156 atoms): 64 to 68 s each on one H100."]}